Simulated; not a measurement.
{"formula": "Ge5SeS4", "space_group": "C2/m", "property": "orbital make-up of the electronic states", "method": {"name": "r²SCAN, with Löwdin's projections of the states", "program": "our DFT code", "known_error": "In our tests on 61 crystals, our DFT code and VASP agreed within 0.05 eV on a centre and 1 point on a share nine times in ten, but another choice of orbitals often changes a share by 10 to 60% of itself, and typically moves a centre by 0.1 eV, or by 0.3 for an early metal's d and 0.7 for a metal's p."}, "notes": ["Our DFT code projects the states on free atoms' orbitals, made orthogonal by Löwdin's method, and our own script averages over energy, so counts and shares are approximate.", "A shell's centre is the mean energy of the middle 80% of its filled states, over all its element's atoms, and its marks are the means around their 10% and 90% points. Its count includes its share of the bonds, so a formally empty shell has one too.", "Energies are from the Fermi level, and states are counted down to −17 eV. A shell may have gaps between its marks, so its centre is a mean and needn't be a level. Weight in a distant band can pull a mark far out, and the centre too.", "Densities of states are of both spins, and are converged to about 5%, except beside narrow peaks and in dips. Those at the Fermi level are averaged over about 0.1 eV, so beside a steep edge they take in its tail.", "The rest of the states lies in shells that aren't named, such as most elements' outer s, or in no orbital, as between the atoms.", "These states are calculated without spin–orbit coupling, which would split Se 4p."], "caution": "The crystal's structure or ground state is in some doubt; see the notes after the results.", "values": {"filled_shells": {"Ge 4s": {"electrons_per_atom": 1.9, "centre_eV": -7.7, "lower_mark_eV": -11.7, "upper_mark_eV": -1.8}, "Ge 4p": {"electrons_per_atom": 1.8, "centre_eV": null, "lower_mark_eV": null, "upper_mark_eV": -2.1}, "Se 4p": {"electrons_per_atom": 4.4, "centre_eV": -4.2, "lower_mark_eV": -8.4, "upper_mark_eV": -1.7}, "S 3p": {"electrons_per_atom": 4.5, "centre_eV": -4.37, "lower_mark_eV": -8.4, "upper_mark_eV": -1.9}}, "states_at_the_fermi_level_per_eV_per_atom": 0.003, "mean_states_per_eV_per_atom_in_ranges_from_the_fermi_level": {"−1.5 to 0 eV": 0.16, "−0.3 to 0 eV": 0.003, "0 to 0.3 eV": 0.03, "0 to 1.5 eV": 0.45}, "shares_at_the_fermi_level_percent": {"Ge 4p": 63, "S 3p": 7, "Ge 4s": 5, "Se 4p": 2, "the rest": 24}, "states_at_the_fermi_level_per_eV_per_atom_of_its_element": {"Ge 4s": 0.0, "Ge 4p": 0.003, "Se 4p": 0.0, "S 3p": 0.0}}, "structure": {"cell": {"a": 12.755, "b": 3.851, "c": 9.456, "beta": 119.45}, "sites": [["Ge", "2a", 0, 0, 0], ["Ge", "4i", 0.2046, 0, 0.8021], ["Ge", "4i", 0.4024, 0, 0.614], ["Se", "2c", 0, 0, 0.5], ["S", "4i", 0.1998, 0, 0.2923], ["S", "4i", 0.4049, 0, 0.105]], "relaxed_in": "r²SCAN", "starting_structure": "a calculated one from the Alexandria database"}, "ground_state": {"method": "r²SCAN", "program": "our DFT code", "energy_above_hull_meV_per_atom": 156, "magnetic_order": "none"}, "notes_on_the_results": {"notes": ["Part of Ge 4p lies far down, among the s bands, which pull its lower mark down to −14.4 eV, and can pull its centre too, which comes out at −5.73 eV, so neither is given as a value.", "Within 1.5 eV of the Fermi level the density of states, per eV and atom and averaged over about 0.1 eV, is highest (0.77) at +0.95 eV. Unaveraged, it is under 0.002, as in a gap or a very light band, from about −0.17 to +0.07 eV.", "The remaining notes are on the crystal's structure and ground state.", "The ground state's bands, in r²SCAN, touch or overlap only slightly, and that functional can close a real gap."]}, "run_times": {"this_property": ["Our DFT code, r²SCAN single point with density of states (10 atoms, 8×8×8 k-mesh, 19×19×19 k-mesh for the density of states): 60 s on 16 vCPUs (AMD EPYC)."]}}